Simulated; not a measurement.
{"formula": "Tl3LaPu2Te6", "space_group": "C2/m", "property": "band gap", "method": {"name": "HSE06, without phonons or spin–orbit coupling", "program": "dft", "known_error": "We have no test on such magnets, and in our tests on four magnetic dioxides of actinides HSE06 missed the measured gap by 0.3 eV on average."}, "notes": ["Whether the gap is direct is judged in the zone of the magnetic cell, which is twice as large as the crystal's primitive cell and folds its bands.", "Spin–orbit coupling, which is left out, splits a partly filled f shell, and may change this gap markedly.", "The remaining notes are on the crystal's structure and ground state.", "A partly filled 5f shell has several states in r²SCAN, and a calculation can end in one that is up to 0.1 eV per atom above the lowest, with another gap and another ranking of the magnetic orders.", "r²SCAN+rVV10 can choose the wrong magnetic order, or give one to a crystal that really has none."], "caution": "The crystal's structure or ground state is in some doubt; see the notes after the results.", "values": {"band_gap_eV": 1.38, "gap_type": "direct", "least_direct_gap_eV": 1.38, "band_gap_with_spin_orbit_eV": null}, "structure": {"cell": {"a": 7.866, "b": 13.769, "c": 8.44, "beta": 108.44}, "sites": [["Tl", "2a", 0, 0, 0], ["Tl", "4g", 0, 0.335, 0], ["La", "2d", 0, 0.5, 0.5], ["Pu", "4h", 0, 0.1672, 0.5], ["Te", "4i", 0.2322, 0, 0.719], ["Te", "8j", 0.244, 0.3304, 0.722]], "relaxed_in": "r²SCAN+rVV10", "starting_structure": "a calculated one from the Alexandria database"}, "ground_state": {"method": "r²SCAN+rVV10", "program": "dft", "energy_above_hull_meV_per_atom": 0, "band_gap_eV": 0.61, "band_gap_with_spin_orbit_eV": 0.51, "magnetic_order": "antiferromagnetic"}, "notes_on_the_results": {"notes": ["HSE06 with spin–orbit coupling isn't set up here for magnets. The change that the coupling makes in r²SCAN+rVV10 would leave a gap of 1.29 eV, but what it does to this partly filled shell there needn't hold in HSE06.", "The remaining notes are on the crystal's structure and ground state.", "The ground state's moments on plutonium are the spins alone, without the orbital moments that spin–orbit coupling brings. The real moments on plutonium, and their order, may be quite different, or they may vanish.", "The ground state's band edges weren't searched for again with spin–orbit coupling, so its gap with that may be too wide."]}, "run_times": {"this_property": ["HSE06 single point with band energies, 2 runs (24 atoms, 8 k-points, bands at 2 k-points, spin-polarised): 28 to 38 min each on 32 vCPUs (Intel Xeon).", "PBEsol+U single point, 2 runs (24 atoms, 4 k-points, spin-polarised): 52 to 86 s each on 4 vCPUs (Intel Xeon).", "PBEsol+U search for the lowest filling of the orbitals (24 atoms, 4 k-points, spin-polarised, light settings): 6.4 min on 16 vCPUs (Intel Xeon).", "Together these used 37 vCPU-hours."]}}